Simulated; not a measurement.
{"series": "The resistivity of foreign atoms on the Ni site of Ni3Si", "what_changes": "the foreign element", "about": "These values are gathered from the members' own records, and the series may have further members that aren't given here. A pair of members is compared in the methods that have both. The methods disagree on it if two put it in opposite orders, each by more than any stated margin, and it's otherwise too close to tell if one is within that margin. Signs are counted likewise. A percentage is null where the mean size is within the margin. Agreement between methods doesn't show that they're right.", "quantities": [{"quantity": "the added resistivity in the dilute limit, in µΩ·cm per at.%, as a mean over directions", "methods_and_checks": ["The cold residual resistivity of a lone relaxed defect, by plane-wave PAW DFT, with no spin–orbit coupling. This method passed its lab check on elemental metals. The main method differed from the measured residual resistivities of 67 solutes and vacancies, in 12 elemental metals, by 30% on average, where our limit for passing is 35%. The 6 vacancies were off by a factor of 1.6 on average (5 too high), and the 12 solutes in cobalt by a factor of 1.6 on average (11 too low). The worst was a magnetic solute, too low by a factor of 4.9 in r²SCAN, but within a quarter in three other functionals. The main method differed from 6 less certain values, among them Ru's only two, by a factor of 2.3 on average. We found no measurement for Rh, Ir or a compound."], "members": [{"member": "C bound to a vacancy on the Ni site", "note": "The small cell's value is 27% higher, so the large one's may not have converged.", "r²SCAN": 53.3, "PBEsol": 60.0, "RPBE": 57.9, "LAK": 48.1}, {"member": "N bound to a vacancy on the Ni site", "note": "The small cell's value is 44% higher, so the large one's may not have converged.", "r²SCAN": 64.6, "PBEsol": 71.3, "RPBE": 68.9, "LAK": 61.7}, {"member": "O bound to a vacancy on the Ni site", "note": "Another form lies within 0.04 eV, and may be the real one.", "r²SCAN": 59.8, "PBEsol": 62.2, "RPBE": 62.2, "LAK": 59.3}, {"member": "Cl bound to a vacancy on the Ni site", "r²SCAN": 133.0, "PBEsol": 154.0, "RPBE": 156.0, "LAK": 109.0}], "agreement": {"margin": 0.1, "all methods": {"on_each_member's_sign": {"agree": 4, "disagree": 0}, "on_each_pair's_order": {"agree": 6, "disagree": 0}}, "PBEsol against r²SCAN": {"on_each_member's_sign": {"agree": 4, "disagree": 0}, "on_each_pair's_order": {"agree": 6, "disagree": 0}, "mean_difference": 9.2, "mean_absolute_difference_as_percent_of_the_mean_size": 11.8, "mean_absolute_difference_in_changes_between_members_as_percent_of_their_mean_size": 22.9}, "RPBE against r²SCAN": {"on_each_member's_sign": {"agree": 4, "disagree": 0}, "on_each_pair's_order": {"agree": 6, "disagree": 0}, "mean_difference": 8.58, "mean_absolute_difference_as_percent_of_the_mean_size": 11.0, "mean_absolute_difference_in_changes_between_members_as_percent_of_their_mean_size": 25.5}, "LAK against r²SCAN": {"on_each_member's_sign": {"agree": 4, "disagree": 0}, "on_each_pair's_order": {"agree": 6, "disagree": 0}, "mean_difference": -8.15, "mean_absolute_difference_as_percent_of_the_mean_size": 10.5, "mean_absolute_difference_in_changes_between_members_as_percent_of_their_mean_size": 29.8}}}]}